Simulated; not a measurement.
{"formula": "C5H9N2O8Tb", "space_group": "C222_1", "property": "orbital make-up of the electronic states", "method": {"name": "r²SCAN+rVV10, with Löwdin's projections of the states", "program": "our DFT code", "known_error": "In our tests on 61 crystals, our DFT code and VASP agreed within 0.05 eV on a centre and 1 point on a share nine times in ten, but another choice of orbitals often changes a share by 10 to 60% of itself, and typically moves a centre by 0.1 eV, or by 0.3 for an early metal's d and 0.7 for a metal's p."}, "notes": ["Our DFT code projects the states on free atoms' orbitals, made orthogonal by Löwdin's method, and our own script averages over energy, so counts and shares are approximate.", "A shell's centre is the mean energy of the middle 80% of its filled states, over all its element's atoms, and its marks are the means around their 10% and 90% points. Its count includes its share of the bonds, so a formally empty shell has one too.", "What a shell has below the lowest energy that is counted, as in the 2s bands of N, O and F, is left out, so its count can be short.", "Energies are from the valence-band top, and states are counted down to −12 eV. A shell may have gaps between its marks, so its centre is a mean and needn't be a level. Weight in a distant band can pull a mark far out, and the centre too.", "The shares of the highest filled and the lowest empty state are means over any states that are degenerate with them. Those within 0.3 eV can differ, since a flatter band nearby can outweigh that state.", "The rest of the states lies in shells that aren't named, such as most elements' outer s, or in no orbital, as between the atoms. Most metals' empty p shells aren't projected on, so their neighbours' counts and shares take in part of that weight.", "The d shell of Tb is wide enough to take in part of the neighbours' states, so its weight in the filled states can be too high.", "The remaining notes are on the crystal's structure and ground state.", "Tb is calculated as trivalent, with its 4f electrons held in the core, so their moment and levels are left out. Its PAW file is pslibrary's, regenerated with an added f projector that was set by agreement with VASP.", "Tb's filled 4f level can really lie above the anions' bands, and narrow the gap greatly.", "The gap in r²SCAN+rVV10 is usually too narrow, unless a real 4f level lies inside it."], "structure": {"cell": {"a": 6.628, "b": 18.475, "c": 8.387}, "sites": [["N", "8c", 0.1399, 0.0603, 0.3333], ["H", "4a", 0.2571, 0, 0], ["H", "4b", 0, 0.1521, 0.25], ["H", "4b", 0, 0.8137, 0.25], ["H", "8c", 0.1583, 0.0055, 0.3276], ["H", "8c", 0.1915, 0.2104, 0.0482], ["H", "8c", 0.2365, 0.091, 0.3996], ["Tb", "4b", 0, 0.3568, 0.25], ["C", "4a", 0.4237, 0, 0], ["C", "4b", 0, 0.0932, 0.25], ["C", "4b", 0, 0.8733, 0.25], ["C", "8c", 0.2282, 0.2567, 0.97], ["O", "8c", 0.0142, 0.4495, 0.0692], ["O", "8c", 0.1649, 0.095, 0.7742], ["O", "8c", 0.1751, 0.3185, 0.0158], ["O", "8c", 0.1796, 0.2557, 0.3423]], "relaxed_in": "r²SCAN+rVV10", "starting_structure": "a measured one from the Crystallography Open Database"}, "values": {"filled_shells": {"N 2p": {"electrons_per_atom": 4.1, "centre_eV": -5.21, "lower_mark_eV": -9.6, "upper_mark_eV": -0.6}, "H 1s": {"electrons_per_atom": 0.7, "centre_eV": -5.9, "lower_mark_eV": -9.5, "upper_mark_eV": -0.4}, "Tb 5d": {"electrons_per_atom": 1.2, "centre_eV": -3.87, "lower_mark_eV": -7.2, "upper_mark_eV": -0.7}, "C 2p": {"electrons_per_atom": 2.0, "centre_eV": -5.52, "lower_mark_eV": -8.5, "upper_mark_eV": -3.8}, "O 2p": {"electrons_per_atom": 4.7, "centre_eV": -2.58, "lower_mark_eV": -6.6, "upper_mark_eV": -0.3}}, "shares_within_0.3_eV_of_the_valence_band_top_percent": {"O 2p": 85, "H 1s": 9, "C 2p": 2, "N 2p": 1, "Tb 5d": 1, "the rest": 3}, "shares_within_0.3_eV_of_the_conduction_band_bottom_percent": {"C 2p": 51, "N 2p": 19, "O 2p": 14, "Tb 5d": 7, "H 1s": 1, "the rest": 8}, "shares_of_the_highest_filled_state_percent": {"O 2p": 85, "H 1s": 8, "N 2p": 4, "C 2p": 1, "the rest": 3}, "shares_of_the_lowest_empty_state_percent": {"C 2p": 51, "N 2p": 34, "O 2p": 2, "H 1s": 1, "the rest": 11}}, "ground_state": {"method": "r²SCAN+rVV10", "program": "our DFT code", "energy_above_hull_meV_per_atom": 127, "magnetic_order_without_4f_moments": "none"}, "run_times": {"this_property": ["Our DFT code, r²SCAN+rVV10 single point with density of states (50 atoms, 48 k-points, 567-point k-mesh for the density of states): 2.5 min on 16 vCPUs (AMD EPYC)."]}}